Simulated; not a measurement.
{"formula": "Fe2Rh5Zn", "space_group": "I4/mmm", "property": "magnetocrystalline anisotropy and orbital moments", "method": {"name": "r²SCAN with spin–orbit coupling, in the projected form, by second variation, summed by tetrahedra", "program": "dft", "known_error": "On 20 ferromagnetic metals in our tests, given their measured structures and orders, it had the measured easy direction for 16 and the anisotropy constant within a factor of two for 10, but another order can reverse its sign. r²SCAN has no unique form for spins that can tilt. On 60 random magnets with small cells, in the DFT code but with smearing, older PAW data and coarser k-meshes, the spin–orbit part in its multicollinear form, which we trust less, differed from the projected form's by a median of 21%, and had the other sign for 6. In the projected form, second variation came within 10% of self-consistent runs for 56 of the 58 of those that had both."}, "notes": ["In the calculated order, spins are opposed in half of the Fe–Fe pairs at 2.74 Å and in half at 3.87 Å. The real crystal's pattern can be another.", "The anisotropy is for 0 K, and includes the dipolar energy. We haven't tested the orbital moments against measurements.", "An element's sites are numbered as they come in the structure.", "The remaining notes are on the crystal's structure and ground state.", "r²SCAN puts the magnetic metals Cr, Fe and Co too low in energy beside many of their compounds, so one that has been made can seem unstable, most of all where that element is among its competing phases.", "r²SCAN can give a metal moments that are too large, or that the real one lacks, and can choose the wrong order."], "caution": "The crystal's structure or ground state is in some doubt; see the notes after the results.", "values": {"anisotropy_constant_MJ_per_m3": 0.65, "anisotropy_energy_meV_per_magnetic_atom": 0.22, "easy_axis": "a", "hard_axis": "[0 1 0.02]", "direction_is_clear_of_the_k_point_error": true, "orbital_moments_μB": {"spins along a": {"Fe": 0.055, "Rh1": 0.018, "Rh2": 0.014}, "spins along [0 1 −4]": {"Fe": 0.053, "Rh1": 0.031, "Rh2": 0.018}}}, "structure": {"cell": {"a": 3.868, "c": 14.366}, "sites": [["Fe", "4e", 0, 0, 0.2515], ["Rh", "2a", 0, 0, 0], ["Rh", "8g", 0, 0.5, 0.1315], ["Zn", "2b", 0, 0, 0.5]], "relaxed_in": "r²SCAN", "starting_structure": "a calculated one from the Alexandria database"}, "ground_state": {"method": "r²SCAN", "program": "dft", "energy_above_hull_meV_per_atom": 124, "magnetic_order": "antiferromagnetic"}, "notes_on_the_results": {"notes": ["Spin–orbit coupling is added to the collinear state by second variation. In r²SCAN the spin moments within atomic spheres are Fe ±3.26; Rh1 ±0.12; Rh2 ±0.24 and ±0.19 μB.", "The easiest direction is a. Spins along [0 1 −4] cost 0.219 meV per magnetic atom more, and along [0 1 0.02], the hardest, 0.391. The barrier between the first two is K = 0.65 MJ/m³, to within about 0.06 from the k-points and how they are summed. The order has less symmetry than the crystal, and this is for the domain whose spins are reversed by the shortest step along b and kept by that along a.", "In meV per magnetic atom, the energy along [0 1 −4] less that along a is made of +0.162 from spin–orbit coupling in second variation with smearing, +0.040 from removing the smearing and +0.017 from the dipolar fields between the atoms (without a sample's shape). Half the change in each element's spin–orbit energy is Fe +0.126, Rh +0.012, Zn −0.003. That splits what two elements cause together equally between them, and would add up to the first part if second order were exact.", "Orbital moments are means over a site's atoms, projected on orthogonalised (Löwdin) atomic orbitals, in second variation, and positive where parallel to the atom's spin.", "The dipolar part is summed over the spin density of the run without spin–orbit coupling. It leaves out each atom's field on itself, taking an atom to be all the points that lie nearest to it. With touching spheres as the atoms, it would be +0.018 meV per magnetic atom, in place of +0.017.", "In its projected form, r²SCAN sees the spin density only along the direction that is being tested, so a tilt of the spins away from that direction has no exchange field.", "The finest k-mesh has 5,400 points. The directions' energies are summed on it by tetrahedra, which have no smearing but converge more slowly with the k-mesh. The density, the spin and orbital moments and the elements' shares have a Gaussian smearing of 0.1 eV. The PAW data and the cutoff, of 561 eV, are the defaults of the DFT code.", "The remaining notes are on the crystal's structure and ground state.", "In its magnetic order, a distortion strains the crystal by up to 0.3% and shifts atoms by up to 0.02 Å, which is averaged out in the structure that is given."]}, "run_times": {"this_property": ["r²SCAN single point (16 atoms, 200 k-points, spin-polarised): 24 s on 8 vCPUs (Intel Xeon).", "NumPy and SciPy, dipolar sum over the spin density: 4 s on 8 vCPUs (Intel Xeon).", "r²SCAN single point with force-theorem magnetic anisotropy, continued from the converged state, 2 runs (16 atoms, 200 k-points, spin-polarised): 8.7 min (1,600-point k-mesh for the non-self-consistent bands) and 20 min (5,400-point k-mesh for the non-self-consistent bands) on 8 vCPUs (Intel Xeon).", "Together these used 3.9 vCPU-hours."]}}